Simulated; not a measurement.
{"formula": "Ba3CaIrO6", "space_group": "R-3c", "property": "relaxed structure and formation energy", "method": {"name": "r²SCAN", "program": "Our DFT code, and our DFT code for spin–orbit coupling, in r²SCAN's locally collinear form", "known_error": "On oxides and halides in our tests, it missed measured formation enthalpies by 0.07 eV per atom and volumes by 1% on average. Its competing phases and elements may have used any of our builds. Put on one zero, their energies agreed within 0.13 meV per atom in nine of ten, but about one magnetic run in fifty ended in another state."}, "notes": ["A learned potential took the relaxation's first steps, and DFT finished it. No distortion of lower symmetry was looked for, except any that an order of spins or orbitals brings, so the crystal may be unstable against one.", "The values with spin–orbit coupling rest on a further run, with no atom moved and the spins started along c. All the others leave it out. In our tests on six compounds, our DFT code and VASP differed by 0.01 eV per atom on average in the coupling's effect on the formation energy.", "The hull is built from a list of measured and predicted phases of these elements, in the same method. Most of those were relaxed by a learned potential and then loosely by DFT, which in a few left the potential's cell as it was.", "In our tests the cohesive energies of 22 transition metals missed by 0.4 eV per atom on average, and a compound carries its elements' errors in proportion.", "The formation energy is relative to bcc Ba, fcc Ca, fcc Ir and O₂ molecules.", "Our list of phases has no other structure of this formula, so none was compared.", "Its two gaps alone don't show whether spin–orbit coupling has inverted the bands.", "The magnetic orders were compared without spin–orbit coupling, which is strong on Ir, and can change which is lowest.", "r²SCAN can choose the wrong magnetic order, or give one to a crystal that really has none."], "caution": "Some of these results are doubtful; see the notes after them.", "structure": {"cell": {"a": 10.253, "c": 11.741}, "sites": [["Ba", "18e", 0.3623, 0, 0.25], ["Ca", "6a", 0, 0, 0.25], ["Ir", "6b", 0, 0, 0], ["O", "36f", 0.0183, 0.168, 0.3939]], "relaxed_in": "r²SCAN", "before_relaxation": {"source": "a guess, made by putting other elements into another crystal's structure, and relaxing or resizing it with learned potentials", "space_group": "R-3c", "cell": {"a": 10.228, "c": 11.738}, "sites": [["Ba", "18e", 0.3615, 0, 0.25], ["Ca", "6a", 0, 0, 0.25], ["Ir", "6b", 0, 0, 0], ["O", "36f", 0.0177, 0.1677, 0.3936]]}}, "values": {"formation_energy_eV_per_atom": -2.514, "energy_above_hull_meV_per_atom": 0, "cohesive_energy_eV_per_atom": 5.46, "band_gap_eV": 0.19, "gap_is_direct": false, "least_direct_gap_eV": 0.21, "density_g_per_cm3": 6.9, "volume_Å3_per_atom": 16.2, "magnetic_order": "ferromagnetic", "kind_of_order_is_decided_in_this_method": false, "net_moment_μB_per_formula_unit": 1.0, "formation_energy_with_spin_orbit_eV_per_atom": -2.531, "band_gap_with_spin_orbit_eV": 0.36, "dimensions_of_bonding": 3, "is_polar": false, "nearest_neighbours_Å": {"Ir–O": 2.06, "Ca–O": 2.35, "Ba–O": 2.69}, "neighbours": {"Ba": "8 O at 2.69 to 2.89 Å", "Ca": "6 O at 2.35 Å [distorted CaO₆ trigonal prism]", "Ir": "6 O at 2.06 Å [IrO₆ octahedron]", "O": "1 Ir at 2.06 Å, 1 Ca at 2.35 Å and 4 Ba at 2.69 to 2.89 Å"}, "shortest_distances_of_other_pairs_Å": {"Ca–Ir": 2.94, "Ba–Ir": 3.42, "Ba–Ca": 3.71, "Ba–Ba": 3.82}, "lowest_mixture_of_other_formulas": [{"formula": "Ba7CaIr2O12", "space_group": "R32", "share_of_atoms": 0.769, "formation_energy_eV_per_atom": -2.441, "structure_is_by_analogy": true}, {"formula": "Ba2CaIrO6", "space_group": "Fm-3m", "share_of_atoms": 0.14, "formation_energy_eV_per_atom": -2.393, "structure_is_from": "the Materials Project"}, {"formula": "CaO", "space_group": "Fm-3m", "share_of_atoms": 0.084, "formation_energy_eV_per_atom": -3.219, "structure_is_from": "the Materials Project"}, {"formula": "Ir", "share_of_atoms": 0.007}], "energy_above_that_mixture_meV_per_atom": -32}, "notes_on_the_results": {"notes": ["Through its 8 O, Ba shares faces with 4 Ba and 2 Ir, edges with 4 Ba and 3 Ca, and corners with 4 Ba, 2 Ca and 2 Ir. Through its 6 O, Ca shares faces with 2 Ir, edges with 9 Ba, and corners with 6 Ba. Through its 6 O, Ir shares faces with 6 Ba and 2 Ca, and corners with 6 Ba.", "The relaxed crystal is itself among the listed phases, one built by analogy with a form of Sr₃CaIrO₆.", "The magnetic order is undecided, since the lowest states are too close to rank with confidence.", "A distortion to a lower symmetry strains the crystal by up to 0.7% and shifts atoms by up to 0.04 Å, which is averaged out in the structure that is given. Before that averaging, Ir has 6 O (4 at 2.03 and 2 at 2.10 Å).", "The band gap is indirect, from the zone-boundary point k = (0.5, 0.5, 0) to a point near k = (0.12, 0, 0.41). Both edges of the gap belong to the minority spin. The least direct gap within one spin lies at Γ. Here k is in the reciprocal axes of the conventional cell.", "Without a U, the gap in r²SCAN of a compound with moments on an open d shell can be several times too narrow.", "Spin–orbit coupling takes its largest spin moment from 0.48 to 0.11 μB.", "The two runs' gaps are 0.36 eV with the coupling and 0.21 eV without it. The gap with the coupling is given as it stands, so its difference from the ground state's own gap includes the change of PAW data. With the coupling, single spins ended up to 60° from their starting order and axis, so its changes include that.", "With spin–orbit coupling, Ir's spin density can point many ways within each atom, and r²SCAN has no unique form for that. The run with it takes the locally collinear form, which follows the spin's direction at each point. The gap and Ir's spin can depend strongly on that choice, and on the code. The projected form, which is our DFT code's default and takes only the spin along one axis, tends to give narrower gaps, and the multicollinear form wider ones. None is known to be the most accurate. We haven't tested this form's energies or densities of states against another code."]}, "run_times": {"relaxation_and_ground_state": ["The learned potential PET-MAD, first guess at the structure, which DFT may not use (22 atoms): 13 s on 4 vCPUs (AMD EPYC).", "Our DFT code, r²SCAN single point, 3 runs (22 atoms): from 15 s (108 k-points, light settings) to 20 s (32 k-points, spin-polarised) on 4 vCPUs (AMD EPYC), summing to 54 s.", "Our DFT code, r²SCAN single point, 21 runs (spin-polarised): from 11 s (22 atoms, 108 k-points, light settings) to 3.0 min (44 atoms, 216 k-points) on 16 vCPUs (AMD EPYC), summing to 14 min.", "Our DFT code, r²SCAN relaxation, 5 runs (spin-polarised): from 23 s (22 atoms, 120 k-points, 2 steps) to 2.3 min (44 atoms, 30 k-points, 11 steps) on 16 vCPUs (AMD EPYC), summing to 5.7 min.", "Our DFT code, r²SCAN single point (22 atoms, 108 k-points, spin-polarised, light settings): 21 s on 16 vCPUs (AMD EPYC).", "Our DFT code, r²SCAN single point with band energies, 3 runs (22 atoms, 120 k-points, spin-polarised): from 23 s (bands at 11 k-points) to 36 s (bands at 119 k-points) on 16 vCPUs (AMD EPYC), summing to 89 s.", "Our DFT code, r²SCAN single point with band energies (22 atoms, 36 k-points, bands at 15 k-points, spin-polarised): 35 s on 16 vCPUs (Intel Xeon).", "Our DFT code, r²SCAN+SOC single point with band energies (22 atoms, 36 k-points, bands at 15 k-points, with a search for the band edges over many further k-points): 5.7 min on 16 vCPUs (Intel Xeon).", "Together these used 7.5 vCPU-hours."]}}